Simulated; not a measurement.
{"formula": "Rh6InGa5", "space_group": "Cmmm", "property": "optical response and colour of a metal", "method": {"name": "r²SCAN", "program": "dft", "known_error": "In our tests on 21 metals, its reflectance near 633 nm missed the measured one by 4 percentage points in the median, but by 19 to 28 in copper, TiN and AuAl₂, and in an earlier test by 38 in VN."}, "notes": ["The spectrum is that of independent particles, without local fields or spin–orbit coupling. The free electrons' damping isn't calculated, but taken as 0.1 eV. The transitions between bands are smeared by 0.1 eV, and their lifetimes, which would smooth peaks and dips, are left out.", "A reflectance is a flat surface's at normal incidence, and the colour is that of its mirror reflection in daylight. They and ε are means over polarisations. The film is free-standing and has that mean ε, and the sunlight is AM1.5G. The sphere is far smaller than the wavelength, and a value for a range is a mean over photon energy. The dip is the lowest clear local minimum from 390 to 750 nm, and its place is only rough.", "The lowest plasmon is taken as the first energy at which ε₁ rises through zero with an ε₂ under 2, or under 5 if that zero is sharp. The strongest peak of energy loss can lie far higher. Over 8 eV ε₁ often grazes zero, so the plasmon can be many eV wide, and another zero could have counted. Its energy hasn't been tested against measurement."], "structure": {"cell": {"a": 4.299, "b": 12.904, "c": 6.077}, "sites": [["Rh", "4k", 0, 0, 0.2616], ["Rh", "8n", 0, 0.3287, 0.2544], ["In", "2b", 0.5, 0, 0], ["Ga", "2c", 0.5, 0, 0.5], ["Ga", "4i", 0, 0.1669, 0], ["Ga", "4j", 0, 0.166, 0.5]], "relaxed_in": "r²SCAN", "starting_structure": "a calculated one from the Alexandria database"}, "values": {"unscreened_plasma_energy_of_free_electrons_eV": 4.92, "polarisation_of_plasmon_and_onset": "none, as they are those of the mean ε", "lowest_plasmon_eV": 18.85, "interband_onset_eV": null, "reflectance_percent": {"450 nm": 47, "550 nm": 47, "633 nm": 43, "650 nm": 43}, "permittivity_at_633_nm": {"ε1": 5.2, "ε2": 14}, "dip_in_reflectance": {"wavelength_nm": 400, "reflectance_percent": 42}, "interband_ε2": {"0.5 eV": 12, "0.75 eV": 19, "1 eV": 20, "1.25 eV": 18, "1.5 eV": 17, "2 eV": 14, "3 eV": 12, "5 eV": 4.7}, "colour_CIELAB": {"L*": 74, "a*": -4, "b*": 0, "C*": 4}, "sunlight_absorbed_by_an_opaque_piece_percent": 47, "daylight_through_a_10_nm_film_percent": 27, "width_of_hyperbolic_range_eV": 0.0, "absorption_of_a_small_sphere_in_water_um2_per_um3": {"400 to 700 nm": 15, "700 to 1350 nm": 7.7}, "mean_interband_ε2_from_800_to_2500_nm": 18}, "ground_state": {"method": "r²SCAN", "program": "dft", "energy_above_hull_meV_per_atom": 34, "magnetic_order": "none"}, "notes_on_the_results": {"notes": ["The free electrons' plasma energy is 4.92 eV (5.0 along a, 4.9 along b and 4.9 along c). The mean ε₁ first rises through zero at 1.60 eV, but with an ε₂ of 16 that is too damped to count as a plasmon. The lowest zero that is sharp, or has little loss, is the plasmon at 18.85 eV.", "Up to 8 eV, the mean ε₂ of the transitions between bands has local peaks of 21 at 0.9 eV, 17 at 2.4 eV, 13 at 6.0 eV and 11 at 7.0 eV. It is already over 1 at 0.3 eV, the lowest energy that is looked at, so no onset is given. A clear window, in which it stays under 1 just above the plasmon, is looked for only where the plasmon lies under 5 eV.", "Between 0.5 and 5 eV, a small sphere of it in water absorbs with its most prominent peak at 4.27 eV, where its cross-section for each volume is 53 μm² per μm³ and ε is 0.32 + 6.1i. The sphere's plasmon needs ε₁ near −3.5 and a small ε₂.", "From 4.11 eV to 4.19 eV, ε₁ is negative for one polarisation and positive for another. But to count as hyperbolic it has to be larger in size than ε₂ in both, and no such range is 0.05 eV wide. Within that stretch it comes nearest at 4.15 eV, where ε is −0.07 + 6.5i along a, 0.10 + 6.6i along b and −0.13 + 6.7i along c."]}, "run_times": {"this_property": ["r²SCAN single point with independent-particle optics (12 atoms, 360 k-points, 180-point k-mesh for the optics, 175 bands, k·p interpolation between the k-points): 3.8 min on 4 vCPUs (AMD EPYC)."]}}